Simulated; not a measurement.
{"material": "amorphous B₁O₁.₀₉N₀.₂₇ on Ge", "family": "amorphous insulators on silicon, germanium and other cubic channels", "design": {"channel": "Ge", "host": "B", "guest": null, "share": 0.2, "nitrogen": 0.2}, "what": "one periodic stack of amorphous B₁O₁.₀₉N₀.₂₇ and Ge(001), with two interfaces", "formula": "B70Ge88N22O88", "method": "A stack is periodic, with two abrupt interfaces on Ge(001), and has no native oxide, interlayer, hydrogen or fixed charge. The insulator has just enough extra anions to take the electrons of the faces' cut bonds. The insulator was melted and quenched between the faces by the learned potential PET-MAD, with every mass set to 25 u, under restraints that keep the channel whole, its back bonds free of anions, the anions apart and the film unpolarised. Then r²SCAN relaxed it for up to about eight steps at one k-point, with the channel's inner planes held, and lined up the two sides by the potentials at their atoms. The insulator's edges are medians over 6 cells of the glass alone, which PET-MAD quenched and r²SCAN relaxed. They are from PBE0 with 1/ε∞ of exact exchange, in one snapshot of PET-MAD's zero-point and 300 K vibrations. The channel's edges are HSE06's at r²SCAN's lattice, with the valence edge raised as spin–orbit coupling raises r²SCAN's. The code is our DFT code, but for the channel's lattice and spin–orbit shift and the glass's ε∞, which are VASP's.", "check_against_measurements": {"summary": "This method failed its check, against internal photoemission from one group on 12 channels and photoemission from seven groups on silicon. Between channels, a change in the insulator's conduction edge over the channel's valence edge was 0.68 eV off (root mean square), where 0.5 was allowed and predicting no change gives 0.70. A change of insulator was 0.69 eV off for electrons, against 0.64, and 0.87 for holes, against 0.92. Without silica, both were about twice as far off as predicting no change. Against internal photoemission, the conduction edges of insulators other than silica lay 0.5 eV too low on silicon, on average, and 0.5 eV too high on germanium. Barriers for holes were 0.7 eV too high on average, and Al₂O₃'s and HfO₂'s on silicon 0.9 to 2.3 eV too high. Nine of the alloy channels weren't compared, SiGe among them. The channel's gap, which the barrier for electrons subtracts, is unchecked, as are the density, the permittivity and the bonds.", "properties": {}}, "caveats": ["The potential feels no long-range field, and it sets where the ions near the interface end up, and so the interface's dipole. Melting eight pairs again in r²SCAN moved their mean barriers by up to 0.7 eV, and the standard errors leave that out.", "A stack has a gap if r²SCAN gives it over 0.3 eV at its one k-point. The others are averaged in, and the mean is unsound if they are the majority.", "By our own rule, a cell is partly crystallised if its cations' strongest Bragg peak is over half a perfect crystal's. Glassy ones have 0.15 to 0.4 of it, and some lie between.", "The hybrid's gaps of these glasses can miss those of real films by about 2 eV either way. Silica's is 9.9 eV against a measured 8.9 (Afanas'ev and Stesmans, 2000)."], "this_stack": {"electron_barrier_ev": null, "hole_barrier_ev": null, "r2scan_gap_at_one_k_point_ev": 0.051}, "mean_of_all_stacks": {"electron_barrier_ev": null, "hole_barrier_ev": null, "percent_with_a_gap": 10.0}, "partly_crystallised": false, "strongest_bragg_peak_of_the_cations": 0.112, "mean_atom_of_the_channel_faces": {"bonds_to_insulator_anions": 1.875, "bonds_to_insulator_cations": 0.0, "bonds_along_the_face": 0.0, "share_with_under_four_bonds": 0.188}, "largest_force_left_ev_angstrom": 0.085, "quench_ps": 13.8, "structure_from_learned_potential": {"lattice_angstrom": [[11.361, 0.0, 0.0], [0.0, 11.361, 0.0], [0.0, 0.0, 34.612]], "sites_fractional": [["Ge", 0.9817, 0.9793, 0.4057], ["Ge", 0.2762, 0.2516, 0.4049], ["Ge", 0.0203, 0.4937, 0.4083], ["Ge", 0.2229, 0.7127, 0.4256], ["Ge", 0.5491, 0.0209, 0.397], ["Ge", 0.7401, 0.2108, 0.418], ["Ge", 0.4744, 0.4765, 0.4038], ["Ge", 0.8161, 0.7419, 0.4237], ["Ge", 0.1298, 0.3613, 0.3667], ["Ge", 0.3805, 0.1114, 0.3651], ["Ge", 0.1274, 0.8525, 0.3727], ["Ge", 0.3622, 0.6324, 0.3703], ["Ge", 0.6361, 0.3636, 0.3742], ["Ge", 0.8686, 0.1206, 0.3676], ["Ge", 0.6509, 0.8497, 0.3695], ["Ge", 0.8845, 0.6176, 0.3696], ["Ge", 0.9958, 0.2451, 0.3283], ["Ge", 0.2421, 0.9891, 0.3294], ["Ge", 0.9996, 0.7479, 0.328], ["Ge", 0.2494, 0.4987, 0.3282], ["Ge", 0.5051, 0.2511, 0.3287], ["Ge", 0.7454, 0.9968, 0.3272], ["Ge", 0.499, 0.7496, 0.3296], ["Ge", 0.7471, 0.4971, 0.3308], ["Ge", 0.125, 0.125, 0.2872], ["Ge", 0.375, 0.375, 0.2872], ["Ge", 0.125, 0.625, 0.2872], ["Ge", 0.375, 0.875, 0.2872], ["Ge", 0.625, 0.125, 0.2872], ["Ge", 0.875, 0.375, 0.2872], ["Ge", 0.625, 0.625, 0.2872], ["Ge", 0.875, 0.875, 0.2872], ["Ge", 0.0, 0.0, 0.2462], ["Ge", 0.25, 0.25, 0.2462], ["Ge", 0.0, 0.5, 0.2462], ["Ge", 0.25, 0.75, 0.2462], ["Ge", 0.5, 0.0, 0.2462], ["Ge", 0.75, 0.25, 0.2462], ["Ge", 0.5, 0.5, 0.2462], ["Ge", 0.75, 0.75, 0.2462], ["Ge", 0.125, 0.375, 0.2051], ["Ge", 0.375, 0.125, 0.2051], ["Ge", 0.125, 0.875, 0.2051], ["Ge", 0.375, 0.625, 0.2051], ["Ge", 0.625, 0.375, 0.2051], ["Ge", 0.875, 0.125, 0.2051], ["Ge", 0.625, 0.875, 0.2051], ["Ge", 0.875, 0.625, 0.2051], ["Ge", 0.0, 0.25, 0.1641], ["Ge", 0.25, 0.0, 0.1641], ["Ge", 0.0, 0.75, 0.1641], ["Ge", 0.25, 0.5, 0.1641], ["Ge", 0.5, 0.25, 0.1641], ["Ge", 0.75, 0.0, 0.1641], ["Ge", 0.5, 0.75, 0.1641], ["Ge", 0.75, 0.5, 0.1641], ["Ge", 0.125, 0.125, 0.1231], ["Ge", 0.375, 0.375, 0.1231], ["Ge", 0.125, 0.625, 0.1231], ["Ge", 0.375, 0.875, 0.1231], ["Ge", 0.625, 0.125, 0.1231], ["Ge", 0.875, 0.375, 0.1231], ["Ge", 0.625, 0.625, 0.1231], ["Ge", 0.875, 0.875, 0.1231], ["Ge", 0.0072, 0.0031, 0.0764], ["Ge", 0.243, 0.2517, 0.0827], ["Ge", 0.0046, 0.5, 0.0833], ["Ge", 0.2546, 0.7507, 0.078], ["Ge", 0.5055, 0.9951, 0.0832], ["Ge", 0.7533, 0.2451, 0.082], ["Ge", 0.4991, 0.5035, 0.0829], ["Ge", 0.7531, 0.7493, 0.0836], ["Ge", 0.12, 0.3778, 0.0404], ["Ge", 0.3824, 0.1299, 0.0482], ["Ge", 0.1518, 0.8868, 0.0312], ["Ge", 0.3866, 0.625, 0.0372], ["Ge", 0.6309, 0.379, 0.0461], ["Ge", 0.8744, 0.1351, 0.035], ["Ge", 0.6312, 0.8702, 0.0419], ["Ge", 0.8847, 0.6282, 0.0442], ["Ge", 0.9616, 0.3045, 0.9961], ["Ge", 0.3081, 0.0237, 0.9936], ["Ge", 0.9741, 0.7846, 0.0048], ["Ge", 0.2784, 0.4677, 0.0023], ["Ge", 0.4891, 0.2695, 0.0095], ["Ge", 0.7699, 0.9734, 0.9985], ["Ge", 0.5565, 0.7121, 0.9991], ["Ge", 0.7541, 0.5028, 0.0067], ["N", 0.2709, 0.8671, 0.6786], ["B", 0.011, 0.6354, 0.6899], ["B", 0.9903, 0.5533, 0.9103], ["O", 0.5011, 0.6993, 0.484], ["B", 0.464, 0.5856, 0.4791], ["N", 0.4009, 0.3799, 0.5498], ["O", 0.7681, 0.6868, 0.9106], ["O", 0.0022, 0.0443, 0.734], ["O", 0.7861, 0.1855, 0.5329], ["B", 0.312, 0.2777, 0.5573], ["B", 0.6716, 0.4714, 0.7278], ["O", 0.4613, 0.3153, 0.7836], ["B", 0.8503, 0.7106, 0.4993], ["B", 0.3091, 0.2536, 0.8816], ["B", 0.6458, 0.4008, 0.5527], ["B", 0.9175, 0.3163, 0.4671], ["B", 0.6263, 0.5743, 0.8195], ["O", 0.9426, 0.4716, 0.534], ["B", 0.5253, 0.4161, 0.781], ["O", 0.007, 0.9422, 0.8503], ["B", 0.1472, 0.8082, 0.6904], ["O", 0.6022, 0.6908, 0.8037], ["B", 0.8262, 0.7892, 0.706], ["B", 0.6546, 0.1983, 0.6833], ["O", 0.0687, 0.57, 0.882], ["B", 0.7312, 0.175, 0.5678], ["B", 0.6354, 0.015, 0.7973], ["B", 0.0597, 0.972, 0.8157], ["O", 0.7427, 0.4658, 0.5525], ["B", 0.4776, 0.3387, 0.5158], ["B", 0.379, 0.2788, 0.8103], ["B", 0.5903, 0.7988, 0.701], ["N", 0.649, 0.5764, 0.8644], ["N", 0.2474, 0.1958, 0.4544], ["N", 0.8212, 0.2337, 0.4645], ["B", 0.8382, 0.5262, 0.538], ["B", 0.1333, 0.1572, 0.6459], ["O", 0.8311, 0.8301, 0.5037], ["B", 0.3453, 0.7189, 0.919], ["B", 0.5358, 0.0615, 0.5603], ["B", 0.3475, 0.5011, 0.5382], ["O", 0.9752, 0.5167, 0.6879], ["B", 0.7407, 0.0452, 0.9177], ["O", 0.5372, 0.4042, 0.8866], ["O", 0.7624, 0.2524, 0.5968], ["B", 0.6327, 0.4716, 0.8883], ["B", 0.1507, 0.1129, 0.4597], ["B", 0.9949, 0.9245, 0.7264], ["B", 0.2789, 0.6614, 0.7594], ["O", 0.2666, 0.7718, 0.7683], ["O", 0.2164, 0.5022, 0.9551], ["O", 0.543, 0.7967, 0.9557], ["O", 0.884, 0.8915, 0.7171], ["O", 0.0487, 0.2512, 0.957], ["N", 0.8945, 0.6856, 0.6986], ["N", 0.2505, 0.3426, 0.7294], ["B", 0.8236, 0.4575, 0.8071], ["B", 0.8492, 0.9188, 0.4772], ["O", 0.8256, 0.643, 0.5311], ["B", 0.7255, 0.1636, 0.7518], ["N", 0.858, 0.8552, 0.9816], ["B", 0.257, 0.2455, 0.7564], ["B", 0.9823, 0.3573, 0.5342], ["O", 0.084, 0.8912, 0.663], ["B", 0.2626, 0.4664, 0.7234], ["O", 0.6647, 0.0656, 0.7621], ["O", 0.0414, 0.3399, 0.8572], ["B", 0.4802, 0.2917, 0.8833], ["O", 0.6668, 0.0197, 0.9507], ["B", 0.1645, 0.8427, 0.7647], ["B", 0.4917, 0.0718, 0.6602], ["O", 0.9364, 0.4002, 0.44], ["O", 0.9275, 0.8158, 0.896], ["O", 0.5929, 0.3663, 0.5182], ["O", 0.9323, 0.4411, 0.9083], ["N", 0.8776, 0.892, 0.4373], ["O", 0.4495, 0.9619, 0.6576], ["B", 0.5499, 0.0687, 0.9617], ["B", 0.8796, 0.722, 0.9146], ["B", 0.8621, 0.5605, 0.6981], ["B", 0.3899, 0.1602, 0.6063], ["N", 0.4482, 0.9926, 0.9625], ["B", 0.1455, 0.667, 0.882], ["O", 0.1913, 0.2141, 0.8835], ["B", 0.0783, 0.2372, 0.8753], ["O", 0.3675, 0.8353, 0.9217], ["B", 0.5666, 0.9373, 0.4976], ["B", 0.6441, 0.7902, 0.8193], ["N", 0.7596, 0.5031, 0.7077], ["B", 0.21, 0.2481, 0.7051], ["B", 0.7021, 0.6831, 0.8764], ["O", 0.3869, 0.6308, 0.9444], ["O", 0.5358, 0.4916, 0.8099], ["B", 0.0162, 0.8404, 0.8705], ["O", 0.5785, 0.4294, 0.7443], ["O", 0.6675, 0.6995, 0.4403], ["O", 0.3637, 0.3738, 0.4164], ["O", 0.6499, 0.284, 0.6546], ["O", 0.2539, 0.4988, 0.6846], ["O", 0.8552, 0.0601, 0.9278], ["B", 0.898, 0.288, 0.7714], ["N", 0.3876, 0.2787, 0.8504], ["O", 0.5098, 0.5137, 0.4528], ["B", 0.6675, 0.3013, 0.6167], ["O", 0.0594, 0.0535, 0.9374], ["O", 0.9906, 0.2998, 0.4996], ["B", 0.3112, 0.5463, 0.6048], ["O", 0.8953, 0.4041, 0.7805], ["O", 0.1347, 0.8963, 0.7987], ["N", 0.1001, 0.8495, 0.7305], ["O", 0.161, 0.2476, 0.6701], ["N", 0.2853, 0.5518, 0.7519], ["O", 0.3068, 0.2447, 0.5951], ["O", 0.0418, 0.1831, 0.6215], ["O", 0.6553, 0.6015, 0.9828], ["B", 0.8106, 0.1456, 0.496], ["O", 0.2181, 0.1373, 0.9736], ["O", 0.5978, 0.8745, 0.468], ["O", 0.4332, 0.1643, 0.6421], ["O", 0.1018, 0.1166, 0.561], ["O", 0.7382, 0.5312, 0.7989], ["O", 0.1128, 0.7701, 0.8661], ["O", 0.4294, 0.0898, 0.5771], ["B", 0.1892, 0.9469, 0.6593], ["N", 0.2544, 0.6496, 0.9003], ["O", 0.3884, 0.3672, 0.988], ["O", 0.8506, 0.4333, 0.8464], ["O", 0.2491, 0.6115, 0.629], ["O", 0.0193, 0.3097, 0.5682], ["O", 0.7192, 0.4402, 0.9174], ["N", 0.6165, 0.1188, 0.4287], ["B", 0.6147, 0.1125, 0.8634], ["O", 0.226, 0.1534, 0.7309], ["N", 0.5885, 0.37, 0.5903], ["O", 0.3756, 0.5474, 0.5042], ["O", 0.6375, 0.8963, 0.8001], ["B", 0.2117, 0.5959, 0.6673], ["O", 0.701, 0.0434, 0.8816], ["O", 0.8328, 0.0302, 0.491], ["O", 0.5608, 0.18, 0.9742], ["N", 0.7013, 0.7926, 0.7028], ["O", 0.9535, 0.6396, 0.9348], ["O", 0.2024, 0.0586, 0.6446], ["B", 0.3947, 0.8744, 0.6794], ["O", 0.2838, 0.555, 0.5655], ["N", 0.2572, 0.2227, 0.5255], ["B", 0.0153, 0.1173, 0.764], ["B", 0.4689, 0.4076, 0.5893], ["O", 0.4735, 0.7984, 0.6989], ["O", 0.4249, 0.282, 0.4866], ["O", 0.1299, 0.0711, 0.4964], ["O", 0.5935, 0.09, 0.8255], ["O", 0.5908, 0.0968, 0.6803], ["O", 0.6993, 0.7855, 0.8552], ["B", 0.1613, 0.1347, 0.5279], ["O", 0.6366, 0.106, 0.5769], ["O", 0.1213, 0.5891, 0.4316], ["B", 0.8231, 0.428, 0.9332], ["O", 0.0324, 0.0803, 0.8016], ["B", 0.2817, 0.5737, 0.9332], ["O", 0.7993, 0.218, 0.7776], ["B", 0.9427, 0.3973, 0.866], ["B", 0.9653, 0.091, 0.915], ["B", 0.0524, 0.2028, 0.5834], ["O", 0.081, 0.0817, 0.4299], ["B", 0.3112, 0.2363, 0.4873], ["O", 0.4095, 0.4767, 0.6142], ["B", 0.5904, 0.7519, 0.4636], ["O", 0.5662, 0.1963, 0.8853], ["O", 0.9826, 0.167, 0.8854], ["B", 0.4563, 0.8733, 0.9466], ["N", 0.8493, 0.4087, 0.9737], ["O", 0.7195, 0.2158, 0.7155], ["B", 0.113, 0.1464, 0.9558], ["O", 0.3815, 0.2686, 0.9127], ["N", 0.5362, 0.9958, 0.5267], ["N", 0.1272, 0.6779, 0.6835], ["O", 0.9995, 0.2371, 0.7591], ["O", 0.2775, 0.2314, 0.794], ["O", 0.8794, 0.6623, 0.4647]]}, "structure_after_r2scan": {"lattice_angstrom": [[11.361, 0.0, 0.0], [0.0, 11.361, 0.0], [0.0, 0.0, 34.612]], "sites_fractional": [["Ge", 0.9885, 0.9809, 0.4057], ["Ge", 0.2808, 0.2553, 0.405], ["Ge", 0.022, 0.4918, 0.4078], ["Ge", 0.2209, 0.7143, 0.4276], ["Ge", 0.5506, 0.0163, 0.3961], ["Ge", 0.7355, 0.2203, 0.4166], ["Ge", 0.4736, 0.4869, 0.4048], ["Ge", 0.8375, 0.7375, 0.4299], ["Ge", 0.1321, 0.3601, 0.3666], ["Ge", 0.381, 0.1128, 0.3653], ["Ge", 0.1316, 0.854, 0.3722], ["Ge", 0.3599, 0.639, 0.37], ["Ge", 0.6326, 0.3721, 0.3736], ["Ge", 0.8705, 0.122, 0.3686], ["Ge", 0.6507, 0.8452, 0.369], ["Ge", 0.8868, 0.6208, 0.3716], ["Ge", 0.9965, 0.2452, 0.3278], ["Ge", 0.2437, 0.991, 0.3289], ["Ge", 0.0015, 0.7499, 0.3286], ["Ge", 0.2512, 0.5003, 0.3286], ["Ge", 0.5057, 0.2519, 0.329], ["Ge", 0.745, 0.9973, 0.3283], ["Ge", 0.4988, 0.7508, 0.3286], ["Ge", 0.7493, 0.5006, 0.3308], ["Ge", 0.125, 0.125, 0.2872], ["Ge", 0.375, 0.375, 0.2872], ["Ge", 0.125, 0.625, 0.2872], ["Ge", 0.375, 0.875, 0.2872], ["Ge", 0.625, 0.125, 0.2872], ["Ge", 0.875, 0.375, 0.2872], ["Ge", 0.625, 0.625, 0.2872], ["Ge", 0.875, 0.875, 0.2872], ["Ge", 0.0, 0.0, 0.2462], ["Ge", 0.25, 0.25, 0.2462], ["Ge", 0.0, 0.5, 0.2462], ["Ge", 0.25, 0.75, 0.2462], ["Ge", 0.5, 0.0, 0.2462], ["Ge", 0.75, 0.25, 0.2462], ["Ge", 0.5, 0.5, 0.2462], ["Ge", 0.75, 0.75, 0.2462], ["Ge", 0.125, 0.375, 0.2051], ["Ge", 0.375, 0.125, 0.2051], ["Ge", 0.125, 0.875, 0.2051], ["Ge", 0.375, 0.625, 0.2051], ["Ge", 0.625, 0.375, 0.2051], ["Ge", 0.875, 0.125, 0.2051], ["Ge", 0.625, 0.875, 0.2051], ["Ge", 0.875, 0.625, 0.2051], ["Ge", 0.0, 0.25, 0.1641], ["Ge", 0.25, 0.0, 0.1641], ["Ge", 0.0, 0.75, 0.1641], ["Ge", 0.25, 0.5, 0.1641], ["Ge", 0.5, 0.25, 0.1641], ["Ge", 0.75, 0.0, 0.1641], ["Ge", 0.5, 0.75, 0.1641], ["Ge", 0.75, 0.5, 0.1641], ["Ge", 0.125, 0.125, 0.1231], ["Ge", 0.375, 0.375, 0.1231], ["Ge", 0.125, 0.625, 0.1231], ["Ge", 0.375, 0.875, 0.1231], ["Ge", 0.625, 0.125, 0.1231], ["Ge", 0.875, 0.375, 0.1231], ["Ge", 0.625, 0.625, 0.1231], ["Ge", 0.875, 0.875, 0.1231], ["Ge", 0.0043, 0.0058, 0.0762], ["Ge", 0.2387, 0.2542, 0.0829], ["Ge", 0.0024, 0.5021, 0.0832], ["Ge", 0.2519, 0.7522, 0.0784], ["Ge", 0.5015, 0.9972, 0.0831], ["Ge", 0.7511, 0.2456, 0.0824], ["Ge", 0.4961, 0.5044, 0.0832], ["Ge", 0.7506, 0.7527, 0.0834], ["Ge", 0.1136, 0.3778, 0.0395], ["Ge", 0.3739, 0.1303, 0.048], ["Ge", 0.1461, 0.8865, 0.0314], ["Ge", 0.3799, 0.6243, 0.0374], ["Ge", 0.6251, 0.3771, 0.0465], ["Ge", 0.8687, 0.1355, 0.0342], ["Ge", 0.6259, 0.872, 0.0414], ["Ge", 0.8784, 0.6272, 0.0439], ["Ge", 0.9516, 0.3059, 0.9958], ["Ge", 0.2935, 0.0286, 0.9935], ["Ge", 0.9656, 0.7853, 0.0049], ["Ge", 0.2724, 0.4681, 0.0021], ["Ge", 0.4814, 0.2697, 0.0099], ["Ge", 0.7621, 0.975, 0.9976], ["Ge", 0.5468, 0.714, 0.9997], ["Ge", 0.7448, 0.5036, 0.0073], ["N", 0.2058, 0.8468, 0.6742], ["B", 0.9505, 0.6084, 0.689], ["B", 0.9733, 0.5577, 0.9136], ["O", 0.5146, 0.7101, 0.4857], ["B", 0.4672, 0.6, 0.4817], ["N", 0.3819, 0.3964, 0.5526], ["O", 0.751, 0.6681, 0.912], ["O", 0.9208, 0.0203, 0.7307], ["O", 0.7376, 0.1591, 0.527], ["B", 0.2895, 0.2971, 0.5577], ["B", 0.6148, 0.461, 0.7295], ["O", 0.4042, 0.3186, 0.7854], ["B", 0.8457, 0.731, 0.5056], ["B", 0.2771, 0.2522, 0.8855], ["B", 0.6241, 0.4227, 0.5594], ["B", 0.8998, 0.3318, 0.4681], ["B", 0.5889, 0.5621, 0.8231], ["O", 0.9084, 0.4935, 0.5348], ["B", 0.4724, 0.4167, 0.7845], ["O", 0.9658, 0.9381, 0.852], ["B", 0.0805, 0.7879, 0.6851], ["O", 0.5669, 0.6801, 0.8082], ["B", 0.7592, 0.759, 0.7], ["B", 0.6011, 0.17, 0.6806], ["O", 0.0524, 0.5779, 0.8859], ["B", 0.674, 0.1771, 0.5597], ["B", 0.5947, 0.0018, 0.7999], ["B", 0.9905, 0.9538, 0.813], ["O", 0.7157, 0.4959, 0.5606], ["B", 0.4628, 0.3578, 0.5197], ["B", 0.3295, 0.281, 0.8142], ["B", 0.522, 0.7662, 0.6957], ["N", 0.6199, 0.5636, 0.8676], ["N", 0.2447, 0.2087, 0.4545], ["N", 0.8025, 0.2516, 0.4645], ["B", 0.8092, 0.5524, 0.5436], ["B", 0.0821, 0.1305, 0.6441], ["O", 0.8324, 0.8527, 0.5058], ["B", 0.3323, 0.7222, 0.9201], ["B", 0.4704, 0.0681, 0.5522], ["B", 0.3416, 0.5224, 0.5417], ["O", 0.9203, 0.4879, 0.6899], ["B", 0.7214, 0.0422, 0.9173], ["O", 0.5133, 0.3889, 0.891], ["O", 0.717, 0.243, 0.5897], ["B", 0.6067, 0.4584, 0.891], ["B", 0.1483, 0.1256, 0.4587], ["B", 0.9192, 0.9034, 0.7202], ["B", 0.1953, 0.6332, 0.7554], ["O", 0.1779, 0.7425, 0.765], ["O", 0.2082, 0.503, 0.9556], ["O", 0.5318, 0.7992, 0.9568], ["O", 0.8114, 0.8661, 0.7084], ["O", 0.031, 0.2511, 0.9559], ["N", 0.8316, 0.6565, 0.695], ["N", 0.1839, 0.3128, 0.731], ["B", 0.7917, 0.4568, 0.8085], ["B", 0.8571, 0.9314, 0.4766], ["O", 0.8009, 0.6708, 0.5365], ["B", 0.6633, 0.152, 0.7517], ["N", 0.8427, 0.8485, 0.9833], ["B", 0.19, 0.2346, 0.764], ["B", 0.9514, 0.3812, 0.5363], ["O", 0.0216, 0.8631, 0.6549], ["B", 0.1909, 0.4357, 0.7217], ["O", 0.6153, 0.0487, 0.7638], ["O", 0.0151, 0.3446, 0.8571], ["B", 0.448, 0.2809, 0.8862], ["O", 0.6506, 0.0175, 0.951], ["B", 0.0792, 0.8165, 0.7598], ["B", 0.4345, 0.0464, 0.6574], ["O", 0.9283, 0.4077, 0.4389], ["O", 0.899, 0.8127, 0.8997], ["O", 0.5771, 0.3893, 0.5235], ["O", 0.9134, 0.4479, 0.9089], ["N", 0.8919, 0.8908, 0.4384], ["O", 0.3884, 0.9382, 0.655], ["B", 0.5367, 0.0693, 0.9626], ["B", 0.8566, 0.7163, 0.9178], ["B", 0.8053, 0.5299, 0.6975], ["B", 0.3412, 0.1497, 0.603], ["N", 0.4347, 0.9934, 0.9646], ["B", 0.1265, 0.6768, 0.8857], ["O", 0.1584, 0.2192, 0.8877], ["B", 0.0482, 0.2425, 0.8761], ["O", 0.3546, 0.8386, 0.9236], ["B", 0.5443, 0.9445, 0.4953], ["B", 0.6139, 0.7779, 0.8233], ["N", 0.7043, 0.4699, 0.7072], ["B", 0.1399, 0.206, 0.7137], ["B", 0.6795, 0.6676, 0.8786], ["O", 0.3774, 0.6319, 0.9441], ["O", 0.4919, 0.4845, 0.8151], ["B", 0.9855, 0.8413, 0.8738], ["O", 0.5177, 0.4391, 0.7473], ["O", 0.6832, 0.7104, 0.4432], ["O", 0.3658, 0.3804, 0.4145], ["O", 0.6107, 0.2492, 0.6504], ["O", 0.1794, 0.4665, 0.6827], ["O", 0.8364, 0.0544, 0.9278], ["B", 0.8329, 0.2754, 0.7708], ["N", 0.3527, 0.2759, 0.8537], ["O", 0.5011, 0.5264, 0.4537], ["B", 0.6309, 0.2902, 0.615], ["O", 0.0407, 0.0544, 0.935], ["O", 0.965, 0.3218, 0.5022], ["B", 0.2823, 0.5496, 0.608], ["O", 0.854, 0.3858, 0.7842], ["O", 0.039, 0.8616, 0.7943], ["N", 0.0268, 0.8322, 0.7239], ["O", 0.0996, 0.1787, 0.679], ["N", 0.2124, 0.5233, 0.7498], ["O", 0.2818, 0.2545, 0.594], ["O", 0.0118, 0.1982, 0.6204], ["O", 0.6442, 0.6017, 0.9841], ["B", 0.7933, 0.1515, 0.4925], ["O", 0.1964, 0.1353, 0.9739], ["O", 0.6062, 0.8862, 0.4696], ["O", 0.3781, 0.1398, 0.6394], ["O", 0.0724, 0.1486, 0.5578], ["O", 0.6932, 0.5125, 0.8006], ["O", 0.0899, 0.781, 0.8717], ["O", 0.3679, 0.0748, 0.5731], ["B", 0.1261, 0.9204, 0.6515], ["N", 0.2377, 0.6575, 0.9025], ["O", 0.3856, 0.3714, 0.9883], ["O", 0.8442, 0.4709, 0.8456], ["O", 0.2041, 0.599, 0.6312], ["O", 0.9837, 0.3352, 0.5708], ["O", 0.701, 0.4246, 0.9184], ["N", 0.6197, 0.1184, 0.4252], ["B", 0.5822, 0.103, 0.8653], ["O", 0.1484, 0.1302, 0.7459], ["N", 0.5638, 0.3845, 0.5953], ["O", 0.3821, 0.5693, 0.5089], ["O", 0.6049, 0.8844, 0.8047], ["B", 0.1513, 0.5715, 0.6668], ["O", 0.6796, 0.0439, 0.8817], ["O", 0.847, 0.0498, 0.4815], ["O", 0.5509, 0.1812, 0.9742], ["N", 0.6335, 0.7551, 0.697], ["O", 0.9367, 0.6412, 0.9393], ["O", 0.1365, 0.0285, 0.633], ["B", 0.3293, 0.8511, 0.6754], ["O", 0.2764, 0.5775, 0.5684], ["N", 0.236, 0.2484, 0.5244], ["B", 0.9419, 0.0947, 0.7601], ["B", 0.4433, 0.4169, 0.5941], ["O", 0.4051, 0.7698, 0.6941], ["O", 0.415, 0.3001, 0.4895], ["O", 0.1124, 0.0946, 0.4948], ["O", 0.5542, 0.0773, 0.8282], ["O", 0.5349, 0.0699, 0.6771], ["O", 0.6761, 0.7712, 0.858], ["B", 0.1381, 0.1633, 0.5261], ["O", 0.5601, 0.14, 0.5653], ["O", 0.119, 0.5908, 0.4312], ["B", 0.8064, 0.4252, 0.9335], ["O", 0.9603, 0.0592, 0.7979], ["B", 0.2706, 0.5774, 0.9335], ["O", 0.7251, 0.2222, 0.7769], ["B", 0.9252, 0.4147, 0.8653], ["B", 0.9435, 0.0905, 0.9135], ["B", 0.022, 0.226, 0.5831], ["O", 0.0956, 0.0821, 0.4265], ["B", 0.3003, 0.2555, 0.4882], ["O", 0.3762, 0.4777, 0.6191], ["B", 0.6038, 0.7633, 0.4657], ["O", 0.5295, 0.1807, 0.8883], ["O", 0.9526, 0.1711, 0.8849], ["B", 0.4435, 0.8751, 0.9481], ["N", 0.8368, 0.4089, 0.974], ["O", 0.6558, 0.194, 0.7143], ["B", 0.0943, 0.1458, 0.9539], ["O", 0.3512, 0.261, 0.9164], ["N", 0.4806, 0.9987, 0.5192], ["N", 0.0651, 0.6545, 0.6815], ["O", 0.9227, 0.2135, 0.7548], ["O", 0.2213, 0.2393, 0.8013], ["O", 0.8893, 0.6725, 0.4741]]}, "definitions": "The barrier for holes is the channel's valence edge less the insulator's, and that for electrons is the insulator's conduction edge less the channel's. By our own rule, the glass's valence edge passes over one filled level for every 20 anions, which in oxides usually puts it 0.2 to 0.7 eV under the highest, and with nitrogen can put it further. Its conduction edge passes over up to as many empty levels that are spread over fewer than ten atoms.", "notes_on_the_results": {"why_null": "Most of this design's stacks have no gap, so charge can cross their interfaces and pin the line-up. The mean barriers are left null, as are those of each stack with no gap."}, "run_times": ["r²SCAN and HSE06 on the channel's crystal in our DFT code (8 atoms): 44 s on 16 vCPUs (Intel Xeon).", "melt, quench and vibrations of the glass with PET-MAD, 6 runs (137 atoms): 1,628 to 3,449 s each on 4 vCPUs (AMD EPYC, Intel Xeon).", "r²SCAN relaxation of the glass in our DFT code, 6 runs (137 atoms): 357 to 791 s each on 16 vCPUs (AMD EPYC, Intel Xeon).", "levels of the glass in our DFT code, once with HSE06 and twice with dielectric-dependent PBE0, 6 runs (137 atoms): 206 to 301 s each on 16 vCPUs (AMD EPYC).", "melt and quench of the insulator on the channel with PET-MAD, 10 runs (268 atoms): 1,277 to 1,952 s each on 16 vCPUs (AMD EPYC).", "r²SCAN relaxation of the stack in our DFT code, 10 runs (268 atoms): 380 to 915 s each on 16 vCPUs (AMD EPYC, Intel Xeon)."]}